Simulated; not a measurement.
{"molecule": "SiH2I", "what": "The cross section and rate for the ionisation of iodosilyl radical by electrons, with its polarisability, in the gas", "formula": "H2ISi", "about": "Each species is calculated as one molecule in vacuum, in its lowest form found. Molecules are chosen to fill series, and some have never been made.", "series": ["The ions of MH2I, in the gas", "The ions of SiIX2, in the gas", "The ions of SiH2X, in the gas", "The ions of SiHₙI, in the gas", "The ions of SiH₃₋ₙIₙ, in the gas", "The ions of SiH2Iₙ, in the gas"], "method": {"structure": "The lowest form found of the neutral, a doublet, from starts that the learned potential OrbMol-v2 proposed. It was relaxed in ωB97X-D3(BJ), in PySCF.", "cross_section": "The binary-encounter-Bethe (BEB) model of Kim and Rudd (Phys. Rev. A 50, 3954), a formula with no fitted constant, on the binding and kinetic energies of Hartree–Fock orbitals from PySCF 2.15.1. Those are in def2-TZVP. The level with the largest share (88%) of the orbital that ωB97X-D3(BJ)'s ion lacks is moved to ωB97M-V's vertical ionisation energy, as is any that lies above that, and the others keep Hartree–Fock's energies, which are often too deep. The rates depend strongly on those levels, so they're rougher than the peak. It's the total over all the ions that a collision gives, but leaves out excitation followed by autoionisation. Orbitals of like energies are listed together. Atoms beyond Ne have that basis uncontracted, and SBKJC core potentials, after Huo and Kim (Chem. Phys. Lett. 319, 576). Ionisation from those cores is left out.", "on_G₀W₀'s_levels": "The same sum, on ωB97X-D3(BJ)'s orbitals in that basis, with their binding energies from PySCF's G₀W₀ (density-fitted, by analytic continuation), and with no level moved. Each estimates a band of the photoelectron spectrum, without spin–orbit coupling, though beyond about 20 eV a real band often breaks up into satellites. Levels that DFT puts deeper than 40 eV only keep DFT's energies, and are marked so. A level's make-up is Löwdin's, in the free atoms' orbitals. Each spin has levels of its own, which only roughly stand for the ion's multiplets.", "dipole_and_polarisability": "ωB97M-V without its VV10 term, in PySCF, with all electrons in x2c-TZVPPall and diffuse functions. The polarisability is the electronic part alone, from the dipole in small static fields."}, "checks_against_measurements": ["On 13 measured peak cross sections of main-group molecules (etchants, CO2 and halides of Si, Ga, Ge and Sn), BEB on Hartree–Fock's levels is off by a mean of 1.54 Å² (20.6%), and it misses the limits that were set beforehand (20% in values, 50% in their differences, and 85% of those with the right sign). Its mean signed error is -9.8%, and its largest is 3.71 Å². Its differences between related molecules are 38% off, and 10 of the 11 that are clearly not zero have the right sign. On those 13, BEB on G₀W₀'s levels is off by 22.7%, and misses the limits too. On 7 more (alcohols, oxides of nitrogen and C2H2), which are too few to judge, the two are off by 12.5% and 20.6%, or 16.1% and 19.5% with a rough value for SiMe4.", "The rates, and the cross sections away from the peak, aren't checked.", "On 240 measured photoelectron bands up to 20 eV, of 50 small closed-shell molecules with no metal (matched in order), G₀W₀ is off by a mean of 0.24 eV (1.6%) and at most 1.0 eV, which passes the limit of 3% that was set beforehand. On 58 measured first bands of closed shells, many with heavy atoms, G₀W₀ is off by a mean of 0.15 eV (1.3%) and at most 0.5 eV, which passes the limit of 3% that was set beforehand. Radicals' aren't checked.", "On 16 measured polarisabilities (of hydrides, halides, three metallocenes and OsO4), ωB97M-V is off by a mean of 0.31 Å³ (3.6%), which passes the limit of 6% that was set beforehand, as do its trends. It had no case like this one, so this counts as unchecked."], "vertical_ionisation_energy_eV": {"ωB97M-V": 8.35, "PBE0-D3(BJ)": 8.47, "r²SCAN-D4": 8.5, "B2GP-PLYP-D3(BJ)": 8.35, "CCSD(T)": 8.34}, "Hartree–Fock_orbitals_[binding_eV,kinetic_eV,electrons]": [[9.1, 13.9, 1, "moved to the ionisation energy"], [10.4, 13.1, 3], [11.2, 12.1, 1], [12.3, 14.1, 1], [12.8, 13.7, 1], [13.8, 14.1, 1], [14.1, 14.1, 1], [18.3, 10.3, 1], [19.4, 9.8, 1], [24.8, 9.5, 2]], "BEB_cross_section_Å²": {"10 eV": 0.265, "12 eV": 1.09, "15 eV": 2.82, "20 eV": 5.28, "30 eV": 8.1, "50 eV": 9.57, "70 eV": 9.37, "100 eV": 8.52, "200 eV": 6.13, "500 eV": 3.34, "1000 eV": 1.96}, "its_peak": {"eV": 54, "Å²": 9.59}, "BEB_rate_coefficient_for_Maxwellian_electrons_m³_per_s": {"kT = 2 eV": {"value": 5.5e-16, "with_the_methods'_highest_and_lowest_ionisation_energies": [5.3e-16, 5.6e-16]}, "kT = 3 eV": {"value": 3.7e-15, "with_the_methods'_highest_and_lowest_ionisation_energies": [3.6e-15, 3.7e-15]}, "kT = 5 eV": {"value": 2e-14, "with_the_methods'_highest_and_lowest_ionisation_energies": [2e-14, 2e-14]}, "kT = 10 eV": {"value": 8.6e-14, "with_the_methods'_highest_and_lowest_ionisation_energies": [8.5e-14, 8.6e-14]}}, "on_G₀W₀'s_levels": {"G₀W₀_levels_[binding_eV,kinetic_eV,electrons,make-up]": [[8.7, 13.7, 1, "52% Si 3p, 30% I 5p"], [10.1, 13.9, 2, "92% I 5p"], [10.3, 12.5, 1, "91% I 5p"], [10.8, 12.2, 1, "75% I 5p, 21% Si 3p"], [12.0, 14.1, 1, "58% I 5p, 22% Si 3p"], [12.3, 13.9, 1, "55% I 5p, 25% Si 3p"], [13.2, 13.9, 1, "52% H 1s, 39% Si 3p"], [13.5, 14.0, 1, "52% H 1s, 39% Si 3p"], [17.1, 10.1, 1, "43% Si 3s, 35% H 1s"], [17.7, 9.8, 1, "47% Si 3s, 32% H 1s"], [21.7, 9.7, 2, "80% I 5s"]], "BEB_cross_section_Å²": {"10 eV": 0.198, "12 eV": 1.12, "15 eV": 3.01, "20 eV": 5.63, "30 eV": 8.65, "50 eV": 10.1, "70 eV": 9.89, "100 eV": 8.96, "200 eV": 6.42, "500 eV": 3.48, "1000 eV": 2.04}, "its_peak": {"eV": 53, "Å²": 10.2}, "BEB_rate_coefficient_for_Maxwellian_electrons_m³_per_s": {"kT = 2 eV": 5.5e-16, "kT = 3 eV": 3.9e-15, "kT = 5 eV": 2.1e-14, "kT = 10 eV": 9.1e-14}, "agreement": "Its first level, at 8.66 eV, is 3% above ωB97M-V's vertical ionisation energy without its spin–orbit shift. Its peak is 6% above that on Hartree–Fock's levels, and its rate at kT = 3 eV is 4% above theirs."}, "in_ωB97M-V": {"dipole_moment_D": 0.93, "mean_polarisability_Å³": 10.0}, "atoms_in_ωB97X-D3(BJ)_Å": "Si 0.000 0.000 0.000; H 1.215 0.729 0.444; H -0.746 0.793 -1.010; I 0.662 -2.100 -0.983", "run_times": ["ωB97X-D3(BJ) relaxations of a neutral species, with its vibrations, and its single points in four functionals and with spin–orbit coupling, and its ions at that structure, its Hartree–Fock orbitals and its dipole in small fields, in PySCF (4 atoms): 140 s on 4 vCPUs (AMD EPYC).", "ωB97X-D3(BJ) single points of a neutral and its cation, with the neutral's Hartree–Fock orbitals and G0W0 levels, in PySCF (4 atoms): 22 s on 4 vCPUs (AMD EPYC)."]}